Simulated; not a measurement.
{"formula": "CuTi2O5", "space_group": "C2/c", "property": "relaxed structure and formation energy", "method": {"name": "r²SCAN+U (U = 3 eV on Cu and 1.4 eV on Ti)", "program": "dft", "known_error": "On oxides, oxysalts and halides of mono- and divalent Cu in our tests, each left out of the fit of its elements' energies, it missed measured formation enthalpies by 0.02 eV per atom on average. Its competing phases and elements may have used one too. Put on one zero, their energies agreed within 0.13 meV per atom in nine of ten, but about one magnetic run in fifty ended in another state."}, "notes": ["A learned potential took the relaxation's first steps, and DFT finished it. No distortion of lower symmetry was looked for, except any that an order of spins or orbitals brings, so the crystal may be unstable against one.", "The hull is built from a list of measured and predicted phases of these elements, in the same method. Most of those were relaxed by a learned potential and then loosely by DFT, which in a few left the potential's cell as it was.", "The energies of the metals with a U, and of O₂, F₂ and Cl₂, each have a shift that is fitted to measured formation enthalpies.", "A label such as O1 counts that element's sites, in the structure's order.", "The formation energy is relative to Cu's fitted energy, Ti's fitted energy and O₂'s fitted energy.", "Our list of phases has no other structure of this formula, so none was compared.", "In our tests on ten oxides and oxychlorides of divalent Cu, the gap in r²SCAN with a U missed measured ones by 0.4 eV on average, and was from 1.0 too narrow to 0.4 too wide.", "r²SCAN+U can choose the wrong magnetic order, or give one to a crystal that really has none."], "caution": "Some of these results are doubtful; see the notes after them.", "values": {"formation_energy_eV_per_atom": -2.622, "energy_above_hull_meV_per_atom": 57, "band_gap_eV": 1.97, "gap_is_direct": false, "least_direct_gap_eV": 2.01, "density_g_per_cm3": 4.68, "volume_Å3_per_atom": 10.62, "magnetic_order": "antiferromagnetic", "kind_of_order_is_decided_in_this_method": true, "net_moment_μB_per_formula_unit": 0.0, "dimensions_of_bonding": 3, "is_polar": false, "nearest_neighbours_Å": {"Ti–O": 1.8, "Cu–O": 1.99}, "neighbours": {"Cu": "6 O (2 at 1.99, 2 at 2.04 and 2 at 2.28 Å) [CuO₆ octahedron, uneven bonds, angles 82 to 98°]", "Ti": "6 O (5 at 1.80 to 2.05 and 1 at 2.31 Å) [TiO₆ octahedron, uneven bonds, angles 74 to 110°]", "O1": "2 Cu at 1.99 Å and 2 Ti at 2.05 Å", "O2": "3 Ti (1 at 1.95, 1 at 1.97 and 1 at 2.31 Å) and 1 Cu at 2.04 Å", "O3": "2 Ti at 1.80 and 1.89 Å (134° apart) and 1 Cu at 2.28 Å"}, "shortest_distances_of_other_pairs_Å": {"Ti–Ti": 2.93, "Cu–Ti": 2.96, "Cu–Cu": 3.46}, "lowest_mixture_of_other_formulas": [{"formula": "TiO2", "space_group": "I4_1/amd", "share_of_atoms": 0.75, "formation_energy_eV_per_atom": -3.301, "structure_is_from": "the Materials Project"}, {"formula": "CuO", "space_group": "C2/c", "share_of_atoms": 0.25, "formation_energy_eV_per_atom": -0.813, "structure_is_from": "the Materials Project"}], "energy_above_that_mixture_meV_per_atom": 57}, "structure": {"cell": {"a": 10.345, "b": 5.025, "c": 6.914, "beta": 109.07}, "sites": [["Cu", "4a", 0, 0, 0], ["Ti", "8f", 0.1347, 0.4811, 0.2233], ["O", "4e", 0, 0.1966, 0.25], ["O", "8f", 0.0812, 0.3503, 0.9425], ["O", "8f", 0.2058, 0.1915, 0.6676]], "relaxed_in": "r²SCAN+U (U = 3 eV on Cu and 1.4 eV on Ti)", "before_relaxation": {"source": "a calculated one from the Open Quantum Materials Database", "space_group": "C2/c", "cell": {"a": 10.247, "b": 5.025, "c": 6.943, "beta": 109.7}, "sites": [["Cu", "4a", 0, 0, 0], ["Ti", "8f", 0.1334, 0.4839, 0.2224], ["O", "4e", 0, 0.1973, 0.25], ["O", "8f", 0.0813, 0.3459, 0.9427], ["O", "8f", 0.2017, 0.1862, 0.6621]]}}, "notes_on_the_results": {"notes": ["The TiO₂ in the mixture lies 8 meV per atom below its usual form, which is in space group P4_2/mnm (COD 9001681).", "The relaxed crystal is itself among the listed phases, one from OQMD.", "Occupations of the d shells' natural orbitals, out of 1 for each spin, with U = 3 eV on Cu and 1.4 eV on Ti: Cu, majority 1.00 × 2, 0.99 × 3 and minority 1.00 × 3, 0.99, 0.32; Ti, 0.29, 0.28, 0.20, 0.18, 0.15 in both spins.", "The electrons with a U may settle in several states, and this is the lowest that a search found in this cell.", "The band gap is indirect, from the zone-boundary point k = (1, 0, 0) to a point near k = (0.63, 0.15, −0.38). The least direct gap lies at a point near k = (0.81, 0, 0.19). Here k is in the reciprocal axes of the conventional cell."]}, "run_times": {"relaxation_and_ground_state": ["The learned potential PET-MAD, first guess at the structure, which DFT may not use (16 atoms): 10 s on 4 vCPUs (Intel Xeon).", "r²SCAN+U single point, 11 runs (16 atoms): from 7 s (30 k-points, spin-polarised, light settings) to 68 s (240 k-points, spin-polarised) on 4 vCPUs, summing to 3.9 min.", "r²SCAN+U single point, 8 runs (spin-polarised, light settings): from 9 s (16 atoms, 72 k-points) to 23 s (32 atoms, 36 k-points) on 16 vCPUs (AMD EPYC), summing to 2.1 min.", "r²SCAN+U search for the lowest filling of the orbitals, 2 runs (16 atoms, 15 k-points, spin-polarised, light settings): 11 to 28 s each on 4 vCPUs (Intel Xeon).", "r²SCAN+U relaxation (16 atoms, 72 k-points, spin-polarised, 7 steps): 37 s on 4 vCPUs (Intel Xeon 6975P-C).", "r²SCAN+U single point with band energies (16 atoms, 240 k-points, bands at 213 k-points, spin-polarised): 4 s on one H100 GPU.", "r²SCAN+U single point with band energies (16 atoms, 240 k-points, bands at 68 k-points, spin-polarised): 29 s on 16 vCPUs (Intel Xeon).", "Together these used 62 vCPU-minutes and 4 s of an H100."]}}